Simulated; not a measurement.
{"formula": "Bi2MgO4", "space_group": "C2/m", "property": "relaxed structure and formation energy", "method": {"name": "r²SCAN", "program": "dft", "known_error": "On oxides and halides in our tests, it missed measured formation enthalpies by 0.07 eV per atom and volumes by 1% on average. Its competing phases and elements may have used any of our builds. Put on one zero, their energies agreed within 0.13 meV per atom in nine of ten, but about one magnetic run in fifty ended in another state."}, "notes": ["The values with spin–orbit coupling rest on a further run, with no atom moved. All the others leave it out. In our tests on four compounds of Pb, formation energies lay 0.12 eV per atom below measured enthalpies on average without the coupling, and 0.03 below with it.", "The hull is built from a list of measured and predicted phases of these elements, in the same method. Most of those were relaxed by a learned potential and then loosely by DFT, which in a few left the potential's cell as it was.", "Without spin–orbit coupling, which lowers free atoms of Tl, Pb, Bi and Po, the cohesive energy is too high.", "A label such as O1 counts that element's sites, in the structure's order.", "The formation energy is relative to rhombohedral Bi, hcp Mg and O₂ molecules."], "structure": {"cell": {"a": 10.306, "b": 3.365, "c": 6.701, "beta": 115.17}, "sites": [["Bi", "4i", 0.2051, 0, 0.2265], ["Mg", "2c", 0, 0, 0.5], ["O", "4i", 0.1679, 0, 0.8056], ["O", "4i", 0.3779, 0, 0.5502]], "relaxed_in": "r²SCAN", "before_relaxation": {"source": "a calculated one from the Materials Project", "space_group": "C2/m", "cell": {"a": 13.435, "b": 3.4, "c": 10.467, "beta": 112.62}, "sites": [["Bi", "4i", 0.1157, 0, 0.4164], ["Bi", "4i", 0.3824, 0, 0.1066], ["Mg", "4i", 0.2619, 0, 0.756], ["O", "4i", 0.1055, 0, 0.7502], ["O", "4i", 0.2167, 0, 0.1002], ["O", "4i", 0.2715, 0, 0.3972], ["O", "4i", 0.4083, 0, 0.7326]]}}, "values": {"formation_energy_eV_per_atom": -1.718, "energy_above_hull_meV_per_atom": 49, "cohesive_energy_eV_per_atom": 4.24, "band_gap_eV": 2.57, "gap_is_direct": false, "least_direct_gap_eV": 3.04, "density_g_per_cm3": 7.99, "volume_Å3_per_atom": 15.02, "magnetic_order": "none", "formation_energy_with_spin_orbit_eV_per_atom": -1.6, "band_gap_with_spin_orbit_eV": 2.49, "least_direct_gap_with_spin_orbit_eV": 2.95, "dimensions_of_bonding": 3, "is_polar": false, "nearest_neighbours_Å": {"Mg–O": 2.04, "Bi–O": 2.14}, "neighbours": {"Bi": "6 O (3 at 2.14 to 2.20 and 3 at 2.63 to 2.68 Å)", "Mg": "6 O (2 at 2.04 and 4 at 2.21 Å) [MgO₆ octahedron, angles 81 to 99°]", "O1": "1 Mg at 2.04 Å and 3 Bi (2 at 2.20 and 1 at 2.68 Å)", "O2": "3 Bi (1 at 2.14 and 2 at 2.63 Å) and 2 Mg at 2.21 Å"}, "shortest_distances_of_other_pairs_Å": {"Bi–Mg": 3.27, "Bi–Bi": 3.36, "Mg–Mg": 3.36}, "lowest_mixture_of_other_formulas": [{"formula": "Bi2O3", "space_group": "P2_1/c", "share_of_atoms": 0.714, "formation_energy_eV_per_atom": -1.284, "structure_is_from": "the Materials Project"}, {"formula": "MgO", "space_group": "Fm-3m", "share_of_atoms": 0.286, "formation_energy_eV_per_atom": -2.973, "structure_is_from": "the Materials Project"}], "energy_above_that_mixture_meV_per_atom": 49}, "notes_on_the_results": {"notes": ["DFT reaches this structure both by itself and after a learned potential has taken the relaxation's first steps. No distortion of lower symmetry was looked for, except any that an order of spins or orbitals brings, so the crystal may be unstable against one.", "The crystal's relaxation began in space group C2/m with 14 atoms in the primitive cell, and ended within 0.03 Å of a smaller cell in that group.", "Through its 6 O, Bi shares edges with 6 Bi and 3 Mg, and corners with 3 Mg. Through its 6 O, Mg shares edges with 6 Bi and 2 Mg, and corners with 6 Bi.", "The strongest bonds, judged by their lengths, form a three-dimensional network, which would be layers without the Bi–O bonds of 2.68 Å or more.", "Another structure of this formula, one built by analogy with a form of MgSb₂O₄, in space group P4_2/mbc, lies 39 meV per atom below the crystal. That structure has a formation energy of −1.756 eV per atom and 16.2 Å³ per atom, and is listed with 28 atoms in its primitive cell. On its own mesh of k-points, that structure's gap is 2.8 eV in r²SCAN.", "No moments survive from a start with parallel spins.", "The band gap is indirect, from a point near k = (0.58, 0, −0.39) to the zone-boundary point k = (1, 0, 0). The least direct gap lies at the zone-boundary point k = (1, 0, 0). Here k is in the reciprocal axes of the conventional cell.", "Without spin–orbit coupling, a wide gap in r²SCAN of an oxide of Bi is typically within about 10% of the measured edge of absorption."]}, "run_times": {"relaxation_and_ground_state": ["r²SCAN single point, 4 runs: from 4 s (7 atoms, 60 k-points) to 12 s (14 atoms, 54 k-points, spin-polarised) on 4 vCPUs, summing to 32 s.", "r²SCAN relaxation, 2 runs (14 atoms): 6 s (225 k-points, 2 steps) and 9 s (54 k-points, 7 steps) on 16 vCPUs.", "r²SCAN relaxation, 5 runs: from 6 s (14 atoms, 36 k-points, 5 steps) to 19 s (7 atoms, 450 k-points, 2 steps) on 4 vCPUs, summing to 60 s.", "r²SCAN single point with band energies, 2 runs (7 atoms, 108 k-points): 4 s (bands at 15 k-points) and 21 s (bands at 160 k-points) on 4 vCPUs.", "r²SCAN+SOC single point with band energies (7 atoms, 60 k-points, bands at 12 k-points): 13 s on 4 vCPUs (Intel Xeon Platinum 8375C).", "Together these used 13 vCPU-minutes."]}}